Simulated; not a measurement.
{"formula": "Mn2Ge", "space_group": "P6_3/mmc", "property": "dilute substitutional solute", "of": {"solute": "Rh"}, "method": {"name": "r²SCAN supercell, relaxed in a fixed cell and corrected for its strain", "program": "dft", "known_error": "In pure non-magnetic metals, plain r²SCAN missed 22 measured heats of solution by 0.13 eV on average and up to 0.5, 32 changes of volume by 0.6 Å³ and up to 3.8, with transition metals' the worst, and 18 bindings with a vacancy by 0.07 eV and up to 0.2, and all three heats at saturation were 0.3 to 0.7 eV too high; no compound was checked; no magnet was checked in this functional."}, "notes": ["One atom of Rh took the place of one of Mn or Ge in an antiferromagnetic supercell of 72 atoms that repeats every 10.2 Å, and the atoms were relaxed in the fixed cell. Each of five unlike sites was calculated.", "An element's sites are numbered in the order in which the structure lists them.", "The remaining notes are on the crystal's structure and ground state.", "A real form can lie above another if it is made at high pressure or temperature. DFT can also misrank two forms, as r²SCAN puts rutile above anatase, and hcp Co above bcc.", "A non-collinear magnetic order, of which none was calculated, may be lower.", "r²SCAN can give a metal moments that are too large, or that the real one lacks, and can choose the wrong order.", "r²SCAN's large moments on Mn made several metals' volumes over 5% too large in our tests."], "caution": "The crystal's structure or ground state is in some doubt; see the notes after the results.", "structure": {"cell": {"a": 4.326, "c": 5.338}, "sites": [["Mn", "2a", 0, 0, 0], ["Mn", "2c", "1/3", "2/3", 0.25], ["Ge", "2d", "1/3", "2/3", 0.75]], "relaxed_in": "r²SCAN", "starting_structure": "a calculated one from the Materials Project"}, "values": {"replaces": "Mn", "site": ["Mn", "2c", "1/3", "2/3", 0.25], "heat_of_solution_from_its_element_eV": -0.93, "chemical_potential_of_the_replaced_atom_for_that_heat_from_its_element_eV": -0.09, "heat_of_solution_at_saturation_eV": 0.2, "change_of_volume_Å3_per_solute_atom": 1.1, "solute_moment_μB": 0.1}, "ground_state": {"method": "r²SCAN", "program": "dft", "energy_above_hull_meV_per_atom": 29, "magnetic_order": "antiferromagnetic"}, "notes_on_the_results": {"notes": ["Its heat of solution on Mn2 is −0.93 eV, counted from fcc Rh (space group Fm-3m), so dissolving it gives off heat. By these energies the host lies above a mixture of other phases, and so can't grow in equilibrium. The conditions that those would set stand in for its growth, with a chemical potential, counted from the element at 0 K, of −0.09 eV for Mn. The heat would be −0.58 eV on Ge, −0.51 eV on Mn2, −0.46 eV on Mn1 and −0.43 eV on Ge. At saturation the heat on Mn2 is 0.20 eV, with chemical potentials, counted from the elements at 0 K, of −1.13 eV for Rh and −0.09 eV for Mn, in equilibrium with solid Mn₅Ge₃ from the Materials Project, solid Mn₅Ge₂ from the Materials Project and solid MnRhGe from the Materials Project. The higher the heat at saturation, the less dissolves. The host lies 29 meV per atom above its competing phases of other formulas, and is taken as level with them for the chemical potentials, which is a convention: setting them by the host and some of those phases could move a heat by many times that much.", "With the Rh on Mn2, relaxing moves the nearest atoms: 5 Ge by between 0.05 Å inwards and 0.05 Å outwards; 6 Mn by under 0.01 Å on average. The Rh ends 0.09 Å off the site, and as nearest neighbours has 5 Ge at 2.48 to 2.62 Å and 6 Mn at 2.79 to 2.87 Å. By the cell's stress and the host's bulk modulus, each atom of Rh would swell the crystal by 1.1 Å³, or 7% of a mean atom's volume. The Rh has a moment of 0.11 μB. A real solute's may fluctuate or be screened, which this calculation can't show, and its size and heat depend on it. The cell has a net moment of 2.61 μB, against the solute's.", "On Ge the Rh would change the volume by +3.8 Å³, has next to no moment, and has 11 Mn at 2.43 to 2.97 Å. On Mn2 it would change the volume by +0.9 Å³, has a moment of 0.16 μB, and has 5 Ge at 2.47 to 2.64 Å and 6 Mn at 2.74 to 2.89 Å. On Mn1 it would change the volume by +0.2 Å³, has a moment of 0.16 μB, and has 8 Mn at 2.62 to 3.09 Å and 6 Ge at 2.63 to 3.14 Å. On Ge it would change the volume by +1.2 Å³, has a moment of 0.44 μB, and has 11 Mn at 2.51 to 2.82 Å.", "No site between the atoms was calculated. Each cell was relaxed again after the Rh had been pushed 0.3 Å off its place, so that no symmetry could hold it. That gained no more than 0.02 eV. A lower form may still have been missed. Zero-point motion and the entropy of vibrations are left out.", "The remaining notes are on the crystal's structure and ground state.", "Another structure of this formula, one built by analogy with a form of Ni₂Ge, in space group Pnma, lies 15 meV per atom below the crystal.", "In its magnetic order, a distortion strains the crystal by up to 0.6% and shifts atoms by up to 0.03 Å, which is averaged out in the structure that is given."]}, "run_times": {"this_property": ["Choice of a supercell: 2 s on 16 vCPUs (AMD EPYC).", "r²SCAN single point (12 atoms, 1,080 k-points, spin-polarised): 52 s on 16 vCPUs (AMD EPYC).", "r²SCAN single point, 16 runs (spin-polarised): from 46 s (12 atoms, 1,080 k-points) to 9.5 min (72 atoms, 180 k-points) on 16 vCPUs (AMD EPYC), summing to 52 min.", "r²SCAN single point (72 atoms, 180 k-points, spin-polarised): 13 min on 32 vCPUs (Intel Xeon).", "r²SCAN relaxation in a fixed cell, 15 runs (72 atoms, 18 k-points, spin-polarised): from 2.2 min (4 steps) to 5.7 min (7 steps) on 16 vCPUs (AMD EPYC), summing to 51 min.", "Together these used 35 vCPU-hours.", "Its runs, timed or not, include those on the perfect crystal, but not any shared ones behind its elements' energies and its competing phases."]}}